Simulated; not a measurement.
{"formula": "Sn2OF5", "space_group": "C2/m", "property": "refractive index and optical absorption", "method": {"name": "r²SCAN by independent particles, moved to HSE06's gap, without excitons, local fields, phonons or spin–orbit coupling", "program": "dft", "known_error": "In our tests on 54 crystals with direct gaps over 1.2 eV, it missed the refractive index measured below the gap by 3% on average, while Abbe numbers were about a quarter too high, and absorption near the edge was often only half the measured."}, "notes": ["The onsets share the error of HSE06's gap. In our tests on 31 oxides and halides of Zn, Cd, Ga, In, Ge, Sn or Sb, HSE06's gap was nearly always narrower than the measured one, by 0.55 eV on average.", "Coordinates of k are in the reciprocal axes of the conventional cell.", "The remaining notes are on the crystal's structure and ground state.", "The gap of a halide in r²SCAN is typically 25 to 35% too narrow, by our tests."], "values": {"refractive_index_at_long_wavelengths": 1.67, "electronic_permittivity": 2.8, "refractive_index_at_589_nm": 1.71, "refractive_index_at_589_nm_by_polarisation": {"at 16° from a": 1.67, "along b": 1.72, "at 10° from c": 1.74}, "birefringence_at_long_wavelengths": 0.055, "birefringence_at_589_nm": 0.066, "abbe_number": 24, "onset_of_direct_absorption_at_1_per_μm_eV": 3.94, "onset_above_band_gap_eV": 0.62, "onset_of_direct_absorption_at_10_per_μm_eV": 4.47, "direct_absorption_at_589_nm_per_μm": 0, "efficiency_of_an_ideal_solar_cell_0.5_μm_thick_by_direct_absorption_percent": 0.0}, "structure": {"cell": {"a": 9.185, "b": 6.685, "c": 8.33, "beta": 116.46}, "sites": [["Sn", "2a", 0, 0, 0], ["Sn", "2c", 0, 0, 0.5], ["Sn", "4i", 0.4718, 0, 0.1759], ["O", "4g", 0, 0.3053, 0], ["F", "4i", 0.1038, 0, 0.2609], ["F", "4i", 0.2225, 0, -0.0014], ["F", "4i", 0.2994, 0, 0.6473], ["F", "8j", 0.087, 0.2908, 0.7001]], "relaxed_in": "r²SCAN", "starting_structure": "a measured one from the Crystallography Open Database"}, "ground_state": {"method": "r²SCAN", "program": "dft", "energy_above_hull_meV_per_atom": 0, "magnetic_order": "none"}, "notes_on_the_results": {"notes": ["Every transition is moved up by 0.81 eV, which makes the least direct gap 3.94 eV, as in HSE06. The band gap in HSE06 is 3.32 eV, and without phonons nothing is absorbed between the two.", "The transition across r²SCAN's least direct gap, at the zone-boundary point k = (0, 0, 0.5), is allowed: its Kane energy 2|p|²/m is 2.2 eV, as a mean over polarisations.", "Some polarisation reaches 1 per μm at 3.94 eV, and at 4.39 eV all of them do, a spread of 0.45 eV.", "Up to 11 eV, the mean ε₂, smoothed, has peaks of 2.7 at 4.7 eV, 1.2 at 6.2 eV and 3.1 at 7.8 eV."]}, "run_times": {"this_property": ["HSE06 single point with band energies (16 atoms, 48 k-points, bands at 2 k-points): 50 s on 16 vCPUs (AMD EPYC).", "r²SCAN single point with independent-particle optics, 2 runs (16 atoms, 75 k-points): 12 s (1 k-point for the optics, 26 empty bands) and 4.0 min (49 empty bands) on 4 vCPUs (AMD EPYC).", "Together these used 30 vCPU-minutes."]}}